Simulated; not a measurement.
{"formula": "MgSiO3", "space_group": "R-3", "property": "relaxed structure and ground state", "method": {"name": "LDA", "program": "dft", "in_general": "The crystal is relaxed with density functional theory in a plane-wave PAW code, using LDA, the local density approximation, with spin. DFT starts from a learned potential's guess (PET-MAD or PET-OMat) where that lies near the starting structure, and from the starting structure too where the guess goes far. A few collinear magnetic orders are tried wherever a moment survives, and the relaxation keeps the starting symmetry unless such an order lowers it. All this is at 0 K, for perfectly ordered crystals, without zero-point energy, spin–orbit coupling, a Hubbard U or long-range dispersion forces.", "caveats": ["Its PAW files were made for PBE, and in tests two programs' LDA formation energies typically differed by 0.01 eV per atom, and by 0.02 in oxides."]}, "values": {"volume_Å3_per_atom": 8.57, "density_g_per_cm3": 3.89, "formation_energy_eV_per_atom": -3.128, "band_gap_eV": 6.42, "least_direct_gap_eV": 6.54, "magnetic_order": "none"}, "structure": {"cell": {"a": 4.701, "c": 13.427}, "sites": [["Mg", "6c", 0, 0, 0.1405], ["Si", "6c", 0, 0, 0.3424], ["O", "18f", 0.0119, 0.3807, 0.926]], "relaxed_in": "LDA", "starting_structure": "a calculated one from the Materials Project", "before_relaxation": {"space_group": "R-3", "cell": {"a": 4.787, "c": 13.729}, "sites": [["Mg", "6c", 0, 0, 0.1396], ["Si", "6c", 0, 0, 0.3421], ["O", "18f", 0.0114, 0.3815, 0.9265]]}}, "notes_on_the_results": {"notes": ["Relaxed MgSiO₃: space group R-3, 10 atoms in the primitive cell, 8.57 Å³ per atom, 3.89 g/cm³", "Neighbours: Mg has 6 O (3 at 1.98 and 3 at 2.15 Å) [MgO₆ octahedron, angles 71 to 101°]. Si has 6 O (3 at 1.76 and 3 at 1.82 Å) [SiO₆ octahedron, angles 81 to 97°]. O has 2 Si at 1.76 and 1.82 Å and 2 Mg at 1.98 and 2.15 Å. The shortest Mg–Si distance is 2.71 Å, Si–Si 2.72 Å and Mg–Mg 2.80 Å.", "Formation energy: −3.128 eV per atom, from hcp Mg (space group P6_3/mmc), Si (space group Fd-3m) and O₂ molecules.", "Magnetism: no moments survive from a start with parallel spins.", "Band gap (LDA): 6.42 eV, indirect, from a point near k = (0.12, 0.15, 0.06) to Γ. The least direct gap is 6.54 eV, at Γ. Here k is in the reciprocal axes of the conventional cell."]}, "run_times": {"this_calculation": ["LDA single point, 2 runs (10 atoms): 5 s (100 k-points, spin-polarised) and 5 s (448 k-points) on 4 vCPUs (Intel Xeon).", "LDA relaxation (10 atoms, 100 k-points, 7 steps): 10 s on 4 vCPUs (Intel Xeon).", "LDA single point with band energies, 3 runs (10 atoms, 100 k-points): from 2 s (bands at 32 k-points) to 10 s (bands at 139 k-points) on 4 vCPUs, summing to 14 s.", "Together these used 2.3 vCPU-minutes."]}}